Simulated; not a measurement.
{"formula": "NaBaNdGe3O9", "space_group": "P2_12_12_1", "property": "band gap", "method": {"name": "HSE06, without phonons or spin–orbit coupling", "program": "our DFT code", "known_error": "In our tests on crystals other than halides to which it gave 4 to 6 eV, HSE06 missed 14 measured band gaps by 0.4 eV on average, nearly always too narrow, and 28 edges of absorption by as much, either way."}, "notes": ["Real 4f levels can lie within the gap, and absorb light below it.", "The remaining notes are on the crystal's structure and ground state.", "Nd is calculated as trivalent, with its 4f electrons held in the core, so their moment and levels are left out. Its PAW file is pslibrary's, regenerated with an added f projector that was set by agreement with VASP."], "structure": {"cell": {"a": 5.876, "b": 11.685, "c": 12.93}, "sites": [["Na", "4a", 0.0664, 0.2187, 0.3858], ["Ba", "4a", 0.107, 0.8845, 0.4184], ["Nd", "4a", 0.1214, 0.5339, 0.3579], ["Ge", "4a", 0.0985, 0.1418, 0.6375], ["Ge", "4a", 0.1023, 0.4124, 0.6163], ["Ge", "4a", 0.1107, 0.7958, 0.6889], ["O", "4a", 0.0031, 0.5114, 0.53], ["O", "4a", 0.0352, 0.5399, 0.9365], ["O", "4a", 0.1117, 0.2712, 0.5606], ["O", "4a", 0.1166, 0.667, 0.7651], ["O", "4a", 0.1195, 0.9024, 0.7888], ["O", "4a", 0.1318, 0.8793, 0.1867], ["O", "4a", 0.1391, 0.5629, 0.1758], ["O", "4a", 0.1356, 0.3023, 0.8829], ["O", "4a", 0.142, 0.1886, 0.1193]], "relaxed_in": "r²SCAN", "starting_structure": "a measured one from the Crystallography Open Database"}, "values": {"band_gap_eV": 5.41, "gap_type": "direct", "valence_top_at": "Γ", "conduction_bottom_at": "Γ", "least_direct_gap_eV": 5.41}, "ground_state": {"method": "r²SCAN", "program": "our DFT code", "energy_above_hull_meV_per_atom": 0, "band_gap_eV": 4.3, "magnetic_order_without_4f_moments": "none"}, "run_times": {"this_property": ["Our DFT code, HSE06 single point with band energies (60 atoms, 8 k-points, bands at 6 k-points): 15 min on 32 vCPUs (AMD EPYC)."]}}